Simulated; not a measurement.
{"formula": "RaSr4Cl10", "space_group": "R-3m", "property": "refractive index and optical absorption", "method": {"name": "r²SCAN+rVV10 by independent particles, moved to HSE06's gap, without excitons, local fields, phonons or spin–orbit coupling", "program": "dft", "known_error": "In our tests on 54 crystals with direct gaps over 1.2 eV, it missed the refractive index measured below the gap by 3% on average, while Abbe numbers were about a quarter too high, and absorption near the edge was often only half the measured."}, "notes": ["The onsets rest on HSE06's gap, which is too narrow in such halides, and leave out excitons, which lower a real edge and so take back part of that error. In our tests on five, that gap lay from 1.5 eV under the measured edge of absorption to 0.3 above it.", "Coordinates of k are in the reciprocal axes of the conventional cell.", "The remaining notes are on the crystal's structure and ground state.", "Nearly all the compounds of Ra from which the hull is built are copies of like elements' compounds, so a missing competing phase is likelier than usual.", "The gap of a halide in r²SCAN+rVV10 is typically 25 to 35% too narrow, by our tests."], "structure": {"cell": {"a": 5, "c": 60.965}, "sites": [["Ra", "3a", 0, 0, 0], ["Sr", "6c", 0, 0, 0.1989], ["Sr", "6c", 0, 0, 0.4033], ["Cl", "6c", 0, 0, 0.054], ["Cl", "6c", 0, 0, 0.1501], ["Cl", "6c", 0, 0, 0.2477], ["Cl", "6c", 0, 0, 0.3539], ["Cl", "6c", 0, 0, 0.4521]], "relaxed_in": "r²SCAN+rVV10", "starting_structure": "a guess, made by putting other elements into another crystal's structure, with its cell estimated from like compounds, by learned potentials and a fit to DFT's volumes"}, "values": {"refractive_index_at_long_wavelengths": 1.69, "electronic_permittivity": 2.87, "refractive_index_at_589_nm": 1.71, "refractive_index_at_589_nm_by_polarisation": {"across c": 1.71, "along c": 1.72}, "birefringence_at_long_wavelengths": 0.001, "birefringence_at_589_nm": 0.001, "abbe_number": 50, "onset_of_direct_absorption_at_1_per_μm_eV": 6.94, "onset_above_band_gap_eV": 0.45, "onset_of_direct_absorption_at_10_per_μm_eV": 7.52, "direct_absorption_at_589_nm_per_μm": 0, "efficiency_of_an_ideal_solar_cell_0.5_μm_thick_by_direct_absorption_percent": 0.0}, "ground_state": {"method": "r²SCAN+rVV10", "program": "dft", "energy_above_hull_meV_per_atom": 21, "magnetic_order": "none"}, "notes_on_the_results": {"notes": ["Every transition is moved up by 0.93 eV, which makes the least direct gap 6.79 eV, as in HSE06. The band gap in HSE06 is 6.49 eV, and without phonons nothing is absorbed between the two.", "The transition across r²SCAN+rVV10's least direct gap, at the zone-boundary point k = (0, 0.5, 1), is forbidden or nearly so: its Kane energy 2|p|²/m is under 0.01 eV. The first transition at that point whose mean Kane energy is 1 eV or more lies 1.84 eV higher.", "The polarisations' onsets lie close together: their spread, from where one reaches 1 per μm to where all do, is 0.02 eV.", "Up to 14 eV, the mean ε₂, smoothed by 0.1 eV, has peaks of 6.8 at 9.2 eV and 4.6 at 11.3 eV."]}, "run_times": {"this_property": ["HSE06 single point with band energies (15 atoms, 16 k-points, bands at 2 k-points): 21 s on 32 vCPUs (Intel Xeon).", "r²SCAN+rVV10 single point with independent-particle optics, 2 runs (15 atoms, 49 k-points): 65 s (1 k-point for the optics, 73 empty bands) and 8.1 min (109 empty bands, k·p interpolation between the k-points) on 4 vCPUs (Intel Xeon).", "Together these used 48 vCPU-minutes."]}}